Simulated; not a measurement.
{"formula": "NiIr2Ga3", "space_group": "P-3m1", "property": "Mössbauer parameters", "of": {"nucleus": "193Ir"}, "method": {"name": "r²SCAN", "program": "dft", "known_error": "These runs use the DFT code's usual PAW data, as the ground state did."}, "notes": ["The hyperfine field rests on the calculated magnetic order, leaves out its orbital and dipolar parts, which can be as large, and isn't given as a value. It has hardly been tested at this nucleus, and may be several times off.", "Spin–orbit coupling is left out, which can move the gradients at and beside Ir. In our tests it moved some heavy elements' by next to nothing, and Bi's in Bi₂Se₃ by over half.", "The gradients are those of the magnetic state, whose order, uneven filling of the orbitals or slight distortion can give a site a gradient or an asymmetry that the structure's symmetry forbids."], "caution": "Some of these results are doubtful; see the notes after them.", "values": {"sites": {"Ir1": {"isomer_shift_mm_per_s": 0.03, "quadrupole_splitting_mm_per_s": -0.4, "Vzz_1e21_V_per_m2": -2.6, "asymmetry": 0, "Vzz_axis": "along c (towards a neighbouring Ga)", "contact_hyperfine_field_T": null}, "Ir2": {"isomer_shift_mm_per_s": -1.34, "quadrupole_splitting_mm_per_s": 0.12, "Vzz_1e21_V_per_m2": 0.77, "asymmetry": 0, "Vzz_axis": "along c (towards a neighbouring Ga)", "contact_hyperfine_field_T": null}, "Ir3": {"isomer_shift_mm_per_s": -0.67, "quadrupole_splitting_mm_per_s": -0.05, "Vzz_1e21_V_per_m2": -0.34, "asymmetry": 0, "Vzz_axis": "along c (towards a neighbouring Ga)", "contact_hyperfine_field_T": null}}, "mean_isomer_shift_mm_per_s": -0.66}, "structure": {"cell": {"a": 4.225, "c": 10.389}, "sites": [["Ni", "2d", "1/3", "2/3", 0.1712], ["Ir", "1a", 0, 0, 0], ["Ir", "1b", 0, 0, 0.5], ["Ir", "2d", "1/3", "2/3", 0.6692], ["Ga", "2c", 0, 0, 0.2448], ["Ga", "2d", "1/3", "2/3", 0.412], ["Ga", "2d", "1/3", "2/3", 0.9175]], "relaxed_in": "r²SCAN", "starting_structure": "a calculated one from the Alexandria database"}, "ground_state": {"method": "r²SCAN", "program": "dft", "energy_above_hull_meV_per_atom": 57, "magnetic_order": "antiferromagnetic"}, "notes_on_the_results": {"notes": ["The parameters are for atoms at rest. Velocities are for the γ ray of 73 keV. The splitting has the sign of eQVzz, for the ground level's tabulated quadrupole moment Q of +751 mb (Stone, IAEA, INDC(NDS)-0833, 2021). A site's number counts its element's sites in the structure's order.", "At Ir1, a coarser mesh of k-points changes the quadrupole splitting by 0.05 mm/s.", "At Ir1 the calculation gives a contact hyperfine field of zero.", "At Ir2, a coarser mesh of k-points changes the quadrupole splitting by 0.03 mm/s.", "At Ir2 the calculation gives a contact hyperfine field of size 12.8 T.", "At Ir3 the calculation gives a contact hyperfine field of size 51.9 T.", "By Löwdin's projections in the DFT code, Ir1's d orbitals hold 8.23 electrons, and dxy + dx²−y² − (dxz + dyz)/2 − dz² is −0.03, with z along the axis of Vzz; Ir2's d orbitals hold 8.16 electrons, and dxy + dx²−y² − (dxz + dyz)/2 − dz² is −0.01, with z along the axis of Vzz; Ir3's d orbitals hold 8.17 electrons, and dxy + dx²−y² − (dxz + dyz)/2 − dz² is 0.00, with z along the axis of Vzz. These counts move charge from anions to cations, so they compare only between sites with like neighbours, and to about 0.03 electron. A positive imbalance makes Vzz more positive, but uneven p orbitals, which aren't counted, often outweigh it.", "The isomer shift is against Ir metal, from the density at the nucleus by a straight line that is fitted to the measured shifts of 7 sites. So few sites make the known error itself unsure, and five of them are complex ions, which we calculated in salts of our own choice.", "The remaining notes are on the crystal's structure and ground state.", "Another structure of this formula, one from Alexandria in space group P4/mmm, lies 20 meV per atom below the crystal.", "Only some starts reach its moments, and DFT often gives such a metal moments that the real one lacks, so this one's may not be real."]}, "run_times": {"this_property": ["r²SCAN single point with electric field gradients (24 atoms, 576 k-points, spin-polarised): 6.7 min on 16 vCPUs (Intel Xeon).", "r²SCAN single point with electric field gradients on a coarser k-mesh as a check (24 atoms, 288 k-points, spin-polarised): 89 s on 16 vCPUs (Intel Xeon).", "r²SCAN single point (24 atoms, 288 k-points, spin-polarised): 77 s on 16 vCPUs (Intel Xeon).", "Together these used 2.5 vCPU-hours."]}}